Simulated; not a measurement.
{"formula": "P3N5", "space_group": "Imm2", "property": "refractive index and optical absorption", "method": {"name": "r²SCAN by independent particles, moved to HSE06's gap, without excitons, local fields, phonons or spin–orbit coupling", "program": "dft", "known_error": "In our tests on 54 crystals with direct gaps over 1.2 eV, it missed the refractive index measured below the gap by 3% on average, while Abbe numbers were about a quarter too high, and absorption near the edge was often only half the measured."}, "notes": ["Coordinates of k are in the reciprocal axes of the conventional cell.", "The remaining notes are on the crystal's structure and ground state.", "The measured crystal that matches it was made under high pressure, and may be only metastable at normal pressure.", "A real form can lie above another if it is made at high pressure or temperature. DFT can also misrank two forms, as r²SCAN puts rutile above anatase, and hcp Co above bcc.", "The gap in r²SCAN is typically 20 to 30% too narrow, by our tests."], "structure": {"cell": {"a": 2.616, "b": 12.933, "c": 4.433}, "sites": [["P", "2a", 0, 0, 0], ["P", "4d", 0, 0.3176, 0.1532], ["N", "2b", 0, 0.5, 0.6971], ["N", "4d", 0, 0.1039, 0.7769], ["N", "4d", 0, 0.2249, 0.427]], "relaxed_in": "r²SCAN", "starting_structure": "a measured one from the Crystallography Open Database"}, "values": {"refractive_index_at_long_wavelengths": 2.15, "electronic_permittivity": 4.63, "refractive_index_at_589_nm": 2.19, "refractive_index_at_589_nm_by_polarisation": {"along a": 2.26, "along b": 2.16, "along c": 2.14}, "birefringence_at_long_wavelengths": 0.118, "birefringence_at_589_nm": 0.12, "abbe_number": 43, "onset_of_direct_absorption_at_1_per_μm_eV": 4.88, "onset_above_band_gap_eV": 0.75, "onset_of_direct_absorption_at_10_per_μm_eV": 5.79, "direct_absorption_at_589_nm_per_μm": 0, "efficiency_of_an_ideal_solar_cell_0.5_μm_thick_by_direct_absorption_percent": 0.0}, "ground_state": {"method": "r²SCAN", "program": "dft", "energy_above_hull_meV_per_atom": 88, "magnetic_order": "none"}, "notes_on_the_results": {"notes": ["Every transition is moved up by 0.91 eV, which makes the least direct gap 4.82 eV, as in HSE06. The band gap in HSE06 is 4.13 eV, and without phonons nothing is absorbed between the two.", "The transition across r²SCAN's least direct gap, at the zone-boundary point k = (0, 1, 0), is allowed: its Kane energy 2|p|²/m is 1.15 eV, as a mean over polarisations (0.00 along a, 3.4 along b and 0.00 along c).", "Some polarisation reaches 1 per μm at 4.83 eV, and at 5.14 eV all of them do, a spread of 0.31 eV. By axis, it is first reached at 5.14 eV along a, 4.83 eV along b and 5.02 eV along c.", "Up to 12 eV, the mean ε₂, smoothed, has peaks of 4.8 at 7.9 eV and 6.3 at 10.7 eV.", "The onsets share the error of HSE06's gap. In our tests on crystals other than halides to which it gave 4 to 6 eV, HSE06 missed 14 measured band gaps by 0.4 eV on average, nearly always too narrow, and 28 edges of absorption by as much, either way.", "The remaining notes are on the crystal's structure and ground state.", "The crystal lies 88 meV per atom above another structure of this formula, one from the Materials Project in space group C2/c."]}, "run_times": {"this_property": ["HSE06 single point with band energies (8 atoms, 100 k-points, bands at 6 k-points): 12 s on 16 vCPUs (AMD EPYC).", "r²SCAN single point with independent-particle optics, 2 runs (8 atoms, 240 k-points): 8 s (1 k-point for the optics, 13 empty bands) and 1.7 min (20 empty bands) on 4 vCPUs (AMD EPYC).", "Together these used 10 vCPU-minutes."]}}